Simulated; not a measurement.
{"formula": "CuSeO3", "space_group": "Pnma", "property": "relaxed structure and formation energy", "method": {"name": "r²SCAN", "program": "dft", "known_error": "On oxides and halides in our tests, it missed measured formation enthalpies by 0.07 eV per atom and volumes by 1% on average. Its competing phases and elements may have used any of our builds. Put on one zero, their energies agreed within 0.13 meV per atom in nine of ten, but about one magnetic run in fifty ended in another state."}, "notes": ["A learned potential took the relaxation's first steps, and DFT finished it. No distortion of lower symmetry was looked for, except any that an order of spins or orbitals brings, so the crystal may be unstable against one.", "The hull is built from a list of measured and predicted phases of these elements, in the same method. Most of those were relaxed by a learned potential and then loosely by DFT, which in a few left the potential's cell as it was.", "In our tests the cohesive energies of 22 transition metals missed by 0.4 eV per atom on average, and a compound carries its elements' errors in proportion.", "A label such as O1 counts that element's sites, in the structure's order.", "The formation energy is relative to fcc Cu, trigonal Se and O₂ molecules.", "A real form can lie above another if it is made at high pressure or temperature. DFT can also misrank two forms, as r²SCAN puts rutile above anatase, and hcp Co above bcc.", "r²SCAN binds monovalent Cu in oxides too weakly against divalent Cu and the metal, by about 0.1 eV for each Cu atom in our test against measurement. So it makes Cu₂O unstable against CuO and Cu, though the real one is stable.", "r²SCAN can choose the wrong magnetic order, or give one to a crystal that really has none."], "caution": "Some of these results are doubtful; see the notes after them.", "values": {"formation_energy_eV_per_atom": -0.773, "energy_above_hull_meV_per_atom": 16, "cohesive_energy_eV_per_atom": 3.76, "band_gap_eV": 1.08, "gap_is_direct": false, "least_direct_gap_eV": 1.35, "density_g_per_cm3": 5.37, "volume_Å3_per_atom": 11.77, "magnetic_order": "ferromagnetic", "kind_of_order_is_decided_in_this_method": true, "net_moment_μB_per_formula_unit": 1.0, "dimensions_of_bonding": 3, "is_polar": false, "nearest_neighbours_Å": {"Se–O": 1.71, "Cu–O": 1.91}, "neighbours": {"Cu": "6 O (2 at 1.91, 2 at 2.06 and 2 at 2.60 Å) [CuO₆ octahedron, uneven bonds, angles 79 to 101°]", "Se": "3 O (2 at 1.71 and 1 at 1.76 Å) [SeO₃ trigonal pyramid]", "O1": "1 Se at 1.76 Å and 2 Cu at 2.06 Å", "O2": "1 Se at 1.71 Å and 2 Cu at 1.91 and 2.60 Å"}, "shortest_distances_of_other_pairs_Å": {"Cu–Cu": 3.62}, "lowest_mixture_of_other_formulas": [{"formula": "Cu4O(SeO3)3", "space_group": "P-1", "share_of_atoms": 0.68, "formation_energy_eV_per_atom": -0.789, "structure_is_from": "the Materials Project"}, {"formula": "CuSe2O5", "space_group": "C2/c", "share_of_atoms": 0.32, "formation_energy_eV_per_atom": -0.773, "structure_is_from": "the Materials Project"}], "energy_above_that_mixture_meV_per_atom": 11}, "measured": ["Measured on CuSeO3 (phase not stated): band gap 3.9 eV.", "Measured on CuSeO3 (phase not stated): formation enthalpy -386.9 kJ/mol (single crystal, 298.15 K, solution calorimetry).", "Measured on CuSeO3 (orthorhombic, Pbca): formation enthalpy -431.5 kJ/mol (298 K).", "Measured on CuSeO3 (phase not stated): formation enthalpy -0.80199 eV/atom (single crystal, 298.15 K, solution calorimetry).", "Measured: saturation moment per atom 0.16 μB (powder, SQUID magnetometry in 1 T).", "Measured: saturation moment per atom 0.14 μB (powder, magnetometry).", "Measured on CuSeO3 (P-1): volume 13.20 Å³/atom (diffraction)."], "structure": {"cell": {"a": 6.073, "b": 7.24, "c": 5.356}, "sites": [["Cu", "4a", 0, 0, 0], ["Se", "4c", 0.0453, 0.25, 0.4937], ["O", "4c", 0.068, 0.25, 0.1664], ["O", "8d", 0.2056, 0.0685, 0.5846]], "relaxed_in": "r²SCAN", "before_relaxation": {"source": "a calculated one from the Materials Project", "space_group": "Pnma", "cell": {"a": 6.152, "b": 7.307, "c": 5.477}, "sites": [["Cu", "4a", 0, 0, 0], ["Se", "4c", 0.0456, 0.25, 0.4913], ["O", "4c", 0.0713, 0.25, 0.1653], ["O", "8d", 0.2059, 0.0676, 0.5848]]}}, "notes_on_the_results": {"notes": ["Through its 6 O, Cu shares corners with 6 Cu (Cu–O–Cu 123 to 127°) and 6 Se. Through its 3 O, Se shares corners with 6 Cu.", "The crystal lies 16 meV per atom above another structure of this formula, one from the Materials Project in space group Pbca. That structure has a formation energy of −0.789 eV per atom and 12.8 Å³ per atom, and is listed with 40 atoms in its primitive cell. On its own mesh of k-points, that structure's gap is 1.3 eV in r²SCAN (a full calculation may find another magnetic order, and a gap that differs by about 1 eV). The Materials Project or the COD lists a sample in that space group.", "The relaxed crystal is itself among the listed phases, one from the Materials Project, and the Materials Project or the COD lists a sample in its space group.", "The band gap runs from the top of the valence bands at a point near k = (0.29, 0.41, 0.03) in the majority spin to the bottom of the conduction bands at Γ in the other. The least direct gap within one spin lies at Γ. Here k is in the reciprocal axes of the conventional cell.", "Without a U, the gap in r²SCAN of a compound with moments on an open d shell can be several times too narrow."]}, "run_times": {"relaxation_and_ground_state": ["r²SCAN single point, 10 runs (20 atoms): from 9 s (48 k-points, light settings) to 20 s (54 k-points, spin-polarised) on 4 vCPUs (AMD EPYC), summing to 2.4 min.", "r²SCAN single point, 19 runs (spin-polarised): from 9 s (40 atoms, 24 k-points, light settings) to 88 s (80 atoms, 64 k-points) on 16 vCPUs, summing to 7.3 min.", "r²SCAN relaxation (20 atoms, 54 k-points, spin-polarised, 7 steps): 14 s on 16 vCPUs (AMD EPYC).", "r²SCAN single point with band energies, 3 runs (20 atoms, 256 k-points, spin-polarised): from 17 s (bands at 15 k-points) to 24 s (bands at 73 k-points) on 16 vCPUs (AMD EPYC), summing to 64 s.", "Together these used 2.5 vCPU-hours."]}}